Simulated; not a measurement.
{"formula": "Ti5MnSn3", "space_group": "P6_3/mcm", "property": "electric field gradients and quadrupole couplings", "method": {"name": "r²SCAN", "program": "dft", "known_error": "In our tests on 74 crystals, none a known magnet or with a U, 83 quadrupole couplings lay typically 10% from the measured ones, but small ones can be far off, and in four salts with nearly degenerate d orbitals Fe's Mössbauer splittings were mostly 1.6 to 3 times too large."}, "notes": ["The gradients are for atoms at rest. Vzz is the tensor's principal value of largest size. A coupling is the size of eQVzz/h, for the isotope's tabulated quadrupole moment Q (Stone, IAEA, INDC(NDS)-0833, 2021). A site's number counts its element's sites in the structure's order.", "Spin–orbit coupling is left out, which can move the gradients at and beside Sn. In our tests it moved some heavy elements' by next to nothing, and Bi's in Bi₂Se₃ by over half.", "The gradients are those of the magnetic state, whose order, uneven filling of the orbitals or slight distortion can give a site a gradient or an asymmetry that the structure's symmetry forbids. Where it makes a site's atoms differ, the largest is given. An NQR line leaves out the hyperfine field of that order, which would split it.", "The remaining notes are on the crystal's structure and ground state.", "r²SCAN can give a metal moments that are too large, or that the real one lacks, and can choose the wrong order."], "caution": "Some of these results are doubtful; see the notes after them.", "values": {"sites": {"Ti1": {"Vzz_1e21_V_per_m2": -3.37, "asymmetry": 0.02, "isotope": "49Ti", "quadrupole_coupling_size_MHz": 20.2, "highest_NQR_line_MHz": 4.32}, "Ti2": {"Vzz_1e21_V_per_m2": -2.23, "asymmetry": 0.29, "isotope": "49Ti", "quadrupole_coupling_size_MHz": 13.3, "highest_NQR_line_MHz": 2.82}, "Mn": {"Vzz_1e21_V_per_m2": -6.87, "asymmetry": 0.03, "Vzz_axis": "along c (towards a neighbouring Mn)", "isotope": "55Mn", "quadrupole_coupling_size_MHz": 54.8, "highest_NQR_line_MHz": 16.4}, "Sn": {"Vzz_1e21_V_per_m2": -13.7, "asymmetry": 0.37}}}, "structure": {"cell": {"a": 8.215, "c": 5.498}, "sites": [["Ti", "4d", "1/3", "2/3", 0], ["Ti", "6g", 0.2528, 0, 0.25], ["Mn", "2b", 0, 0, 0], ["Sn", "6g", 0.609, 0, 0.25]], "relaxed_in": "r²SCAN", "starting_structure": "a calculated one from the Materials Project"}, "ground_state": {"method": "r²SCAN", "program": "dft", "energy_above_hull_meV_per_atom": 16, "magnetic_order": "antiferromagnetic"}, "notes_on_the_results": {"notes": ["By Löwdin's projections, Mn's d orbitals hold 5.90 electrons, and dxy + dx²−y² − (dxz + dyz)/2 − dz² is +0.01, with z along the axis of Vzz. These counts move charge from anions to cations, so they compare only between sites with like neighbours, and to about 0.03 electron. A positive imbalance makes Vzz more positive, but uneven p orbitals, which aren't counted, often outweigh it.", "At Ti1, Ti2 and Sn, a coarser mesh of k-points may change the gradient by up to a quarter, or by 0.04 × 10²¹ V/m² where it is small."]}, "run_times": {"this_property": ["r²SCAN single point with electric field gradients, 2 runs (36 atoms, spin-polarised): 2.2 min (108 k-points) and 2.8 min (168 k-points) on 16 vCPUs (AMD EPYC).", "r²SCAN single point (36 atoms, 162 k-points, spin-polarised): 4.0 min on 16 vCPUs (AMD EPYC).", "Together these used 2.4 vCPU-hours."]}}